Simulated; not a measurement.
{"formula": "Ir2PdZn9", "space_group": "P4/mmm", "property": "electric field gradients and quadrupole couplings", "method": {"name": "r²SCAN", "program": "dft", "known_error": "These runs use's own PAW data, which differ from the ground state's."}, "notes": ["The gradients are for atoms at rest. Vzz is the tensor's principal value of largest size. A coupling is the size of eQVzz/h, for the isotope's tabulated quadrupole moment Q (Stone, IAEA, INDC(NDS)-0833, 2021). A site's number counts its element's sites in the structure's order.", "Spin–orbit coupling is left out, which can move the gradients at and beside Ir. In our tests it moved some heavy elements' by next to nothing, and Bi's in Bi₂Se₃ by over half."], "caution": "Some of these results are doubtful; see the notes after them.", "values": {"sites": {"Ir": {"Vzz_1e21_V_per_m2": -2.2, "asymmetry": 0.0, "Vzz_axis": "along c", "isotope": "191Ir", "quadrupole_coupling_size_MHz": 43.4, "highest_NQR_line_MHz": 21.7}, "Pd": {"Vzz_1e21_V_per_m2": null}, "Zn1": {"Vzz_1e21_V_per_m2": 0.84, "asymmetry": 0.0, "isotope": "67Zn", "quadrupole_coupling_size_MHz": 2.49, "highest_NQR_line_MHz": 0.748}, "Zn2": {"Vzz_1e21_V_per_m2": 6.57, "asymmetry": 0.15, "isotope": "67Zn", "quadrupole_coupling_size_MHz": 19.4, "highest_NQR_line_MHz": 5.79}, "Zn3": {"Vzz_1e21_V_per_m2": 5.93, "asymmetry": 0.0, "isotope": "67Zn", "quadrupole_coupling_size_MHz": 17.5, "highest_NQR_line_MHz": 5.25}, "Zn4": {"Vzz_1e21_V_per_m2": 3.57, "asymmetry": 0.19, "isotope": "67Zn", "quadrupole_coupling_size_MHz": 10.5, "highest_NQR_line_MHz": 3.14}}}, "structure": {"cell": {"a": 3.79, "c": 11.437}, "sites": [["Ir", "2g", 0, 0, 0.3372], ["Pd", "1a", 0, 0, 0], ["Zn", "1c", 0.5, 0.5, 0], ["Zn", "2e", 0, 0.5, 0.5], ["Zn", "2h", 0.5, 0.5, 0.3323], ["Zn", "4i", 0, 0.5, 0.17]], "relaxed_in": "r²SCAN", "starting_structure": "a calculated one from the Alexandria database"}, "ground_state": {"method": "r²SCAN", "program": "dft", "energy_above_hull_meV_per_atom": 35, "magnetic_order": "none"}, "notes_on_the_results": {"notes": ["In 10²¹ V/m², Vzz comes out as +0.27 (asymmetry 0.00) at Pd. That isn't given as a value, since it changes much with the k-points.", "By Löwdin's projections in the DFT code, Ir's d orbitals hold 8.65 electrons, and dxy + dx²−y² − (dxz + dyz)/2 − dz² is +0.01, with z along the axis of Vzz. These counts move charge from anions to cations, so they compare only between sites with like neighbours, and to about 0.03 electron. A positive imbalance makes Vzz more positive, but uneven p orbitals, which aren't counted, often outweigh it.", "The gradient at Ir is less sure than the known error says.", "At Zn1, Zn2, Zn3 and Zn4, a coarser mesh of k-points may change the gradient by up to a quarter, or by 0.04 × 10²¹ V/m² where it is small."]}, "run_times": {"this_property": ["r²SCAN single point with electric field gradients (12 atoms, 1,152 k-points): 36 s on 4 vCPUs (Intel Xeon).", "r²SCAN single point with electric field gradients on a coarser k-mesh as a check (12 atoms, 486 k-points): 39 s on 4 vCPUs (Intel Xeon).", "r²SCAN single point (12 atoms, 486 k-points): 39 s on 4 vCPUs (AMD EPYC).", "Together these used 7.6 vCPU-minutes."]}}